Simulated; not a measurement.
{"formula": "NiPt6Ga", "space_group": "P4/mmm", "property": "electric field gradients and quadrupole couplings", "method": {"name": "r²SCAN", "program": "our DFT code", "known_error": "These runs use our DFT code's usual PAW data, as the ground state did."}, "notes": ["The gradients are for atoms at rest. Vzz is the tensor's principal value of largest size. A coupling is the size of eQVzz/h, for the isotope's tabulated quadrupole moment Q (Stone, IAEA, INDC(NDS)-0833, 2021). A site's number counts its element's sites in the structure's order.", "Spin–orbit coupling is left out, which can move the gradients at and beside Pt. In our tests it moved some heavy elements' by next to nothing, and Bi's in Bi₂Se₃ by over half.", "The remaining notes are on the crystal's structure and ground state.", "r²SCAN can give a metal moments that are too large, or that the real one lacks, and can choose the wrong order."], "caution": "Some of these results are doubtful; see the notes after them.", "values": {"sites": {"Ni": {"Vzz_1e21_V_per_m2": 1.39, "asymmetry": 0.69, "isotope": "61Ni", "quadrupole_coupling_size_MHz": 5.45, "highest_NQR_line_MHz": 2.94}, "Pt1": {"Vzz_1e21_V_per_m2": -5.45, "asymmetry": 0.06, "Vzz_axis": "at 33° to its shortest bond (to Pt)"}, "Pt2": {"Vzz_1e21_V_per_m2": -11.9, "asymmetry": 0.02, "Vzz_axis": "along c"}, "Pt3": {"Vzz_1e21_V_per_m2": -9.02, "asymmetry": 0.27, "Vzz_axis": "at right angles to c"}, "Ga": {"Vzz_1e21_V_per_m2": 0.54, "asymmetry": 0.76, "isotope": "69Ga", "quadrupole_coupling_size_MHz": 2.22, "highest_NQR_line_MHz": 1.21}}}, "structure": {"cell": {"a": 3.891, "c": 7.756}, "sites": [["Ni", "1a", 0, 0, 0], ["Pt", "1c", 0.5, 0.5, 0], ["Pt", "1d", 0.5, 0.5, 0.5], ["Pt", "4i", 0, 0.5, 0.2472], ["Ga", "1b", 0, 0, 0.5]], "relaxed_in": "r²SCAN", "starting_structure": "a calculated one from the Alexandria database"}, "ground_state": {"method": "r²SCAN", "program": "our DFT code", "energy_above_hull_meV_per_atom": 39, "magnetic_order": "antiferromagnetic"}, "notes_on_the_results": {"notes": ["The gradient at Pt1, Pt2 and Pt3 is what is left of large parts that cancel.", "The gradient at Ni is less sure than the known error says. In our repeats of gradients over 0.3 × 10²¹ V/m² that passed our other checks, our DFT code's and VASP's sizes differed by over a quarter at 17 of 48 sites of Ni, against 4% of the sites of most other elements.", "At Ni and Ga, a coarser mesh of k-points may change the gradient by up to a quarter, or by 0.04 × 10²¹ V/m² where it is small.", "We haven't compared a gradient at Pt1, Pt2 and Pt3 with measurement, so the known error doesn't cover it.", "The gradients are those of the magnetic state, whose order, uneven filling of the orbitals or slight distortion can give a site a gradient or an asymmetry that the structure's symmetry forbids. Where it makes a site's atoms differ, the largest is given. Vzz runs from −5.45 to −5.17 at Pt1 and from −9.02 to −8.73 at Pt3. An NQR line leaves out the hyperfine field of that order, which would split it.", "The remaining notes are on the crystal's structure and ground state.", "In its magnetic order, a distortion strains the crystal by up to 0.2% and shifts atoms by up to 0.02 Å, which is averaged out in the structure that is given."]}, "run_times": {"this_property": ["Our DFT code, r²SCAN single point with electric field gradients (32 atoms, 245 k-points, spin-polarised): 12 min on 16 vCPUs (Intel Xeon).", "Our DFT code, r²SCAN single point with electric field gradients on a coarser k-mesh as a check (32 atoms, 120 k-points, spin-polarised): 3.0 min on 16 vCPUs (Intel Xeon).", "Together these used 3.9 vCPU-hours."]}}